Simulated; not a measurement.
{"formula": "HgCd3Te4", "space_group": "P-43m", "property": "point defect", "of": {"defect": "N on Te's site"}, "method": {"name": "r²SCAN+rVV10 supercell at one k-point, searched from several starting structures in PBEsol, corrected for its size, and set against HSE06's band edges", "program": "VASP 6.6.1, with our DFT code for the band edges and the permittivity, and pydefect 0.10.1 for the correction", "known_error": "Twenty-four acceptors' levels were 0.26 eV from measured ones on average, and mostly too deep; formation energies were 0.5 eV off for Schottky and Frenkel pairs, nearly all in halides, and a like calculation of neutral oxygen vacancies was 0.8 eV off."}, "notes": ["Charges from +3 to −1 were calculated, in a supercell of 48 atoms whose images lie 11.3 Å apart. There, at one mean-value k-point, away from Γ, VASP relaxed 14 defect structures with PBEsol, and then, with r²SCAN+rVV10, the best at each charge that the defect held. A relaxation stops, often at its first step in the second functional, once it is predicted to gain under 4 meV more in the first or 8 meV in the second, and that gain is counted. One that runs out of steps may have up to 50 meV left. The size correction (after Kumagai and Oba) uses a static permittivity of 13.2.", "N₂ is taken as no richer than at 1000 K and 1 bar, and all else is at 0 K.", "Only the nearest neighbours are listed, so longer bonds may be left out.", "The remaining notes are on the crystal's structure and ground state.", "The ground state's two gaps alone don't show whether spin–orbit coupling has inverted the bands.", "Without spin–orbit coupling, a narrow gap in r²SCAN+rVV10 of a compound of Sb, Te, Hg or Tl can be too wide as well as too narrow.", "With spin–orbit coupling a gap in r²SCAN+rVV10 is usually too narrow, unless the bands are inverted, so it needn't be nearer the real one than the gap without."], "caution": "Some of these results are doubtful; see the notes after them.", "values": {"host_band_gap_eV": 1.12, "stable_charges": [0, -1], "transition_levels": [{"charges": "0/-1", "above_valence_band_eV": 0.04, "below_conduction_band_eV": 1.08, "kind": "shallow acceptor"}], "formation_energy_with_fermi_level_at_valence_band_top_eV": {"+1": 4.57, "0": 4.18, "-1": 4.22}, "formation_energy_with_fermi_level_in_mid_gap_eV": 3.66, "growth_for_these_energies": {"favours_the_defect": "most", "chemical_potentials_from_elements_at_0_K_eV": {"N": -1.03, "Te": -0.32}, "in_equilibrium_with": ["elemental Hg", "N₂ gas at 1000 K and 1 bar", "solid CdTe from the Materials Project"]}}, "structure": {"cell": {"a": 6.519}, "sites": [["Hg", "1a", 0, 0, 0], ["Cd", "3c", 0, 0.5, 0.5], ["Te", "4e", 0.2506, 0.2506, 0.2506]], "relaxed_in": "r²SCAN+rVV10", "starting_structure": "an ordered model of a disordered alloy, made by putting other elements into a structure from the Materials Project or the Crystallography Open Database and relaxing it with the learned potential PET-OMat"}, "ground_state": {"method": "r²SCAN+rVV10", "program": "our DFT code", "energy_above_hull_meV_per_atom": 4, "magnetic_order": "none"}, "notes_on_the_results": {"notes": ["Aligned by the mean electrostatic potential, HSE06's valence-band top lies 0.21 eV below r²SCAN+rVV10's, and its conduction-band bottom 0.21 eV above r²SCAN+rVV10's, whose gap is 0.70 eV with the supercell's settings. These values leave out spin–orbit coupling, which narrows the ground state's gap by 0.26 eV. Unless it is said below, a deep level stays put while those edges move, so its depth changes by that edge's shift.", "The level (0/−1) is shallow: no deeper state of its hole was found by a search that began in PBEsol, and a hydrogen-like model with a calculated band mass of 0.52 free-electron masses binds it by roughly 0.041 eV. No positive state was found to be stable in the gap (though the crossing (+1/−1) lies only 0.18 eV inside the valence band).", "At a charge of −1, it has 3 Cd at 2.20 Å and 1 Hg at 2.21 Å, where Te had 3 Cd at 2.82 Å and 1 Hg at 2.83 Å.", "At a charge of +1 it or the atoms near it can rearrange, but the best such structure that was found misses being stable by 0.39 eV where it comes nearest: it has 1 Te at 2.17 Å and 3 Cd at 2.25 Å, where Te had 3 Cd at 2.82 Å and 1 Hg at 2.83 Å, and lies 1.4 Å off the site, and one Te atom has moved 1.1 Å towards the defect's site.", "These energies put the crystal 4 meV per atom above its competing phases of other formulas, which is within the functional's error, so it is taken as level with them, which narrows the chemical potentials' range or fixes them.", "With the Fermi level at the valence-band top, the formation energy is 4.67 eV at a charge of +3 and 4.83 eV at +2. By these runs those charges are never stable, and in a larger cell the defect may not keep them.", "Another form of this crystal is 1 meV per atom lower, so this one may be unstable to a distortion that this supercell can't hold."]}, "run_times": {"this_property": ["Our DFT code, r²SCAN single point, 2 runs (8 atoms): 6 s (32 k-points) and 10 s (128 k-points) on 4 vCPUs (AMD EPYC).", "Our DFT code, r²SCAN single point with band energies, 3 runs (8 atoms, 5×5×5 k-mesh): from 9 s (bands at 2 k-points) to 16 s (bands at 36 k-points) on 4 vCPUs (AMD EPYC), summing to 35 s.", "Our DFT code, HSE06 single point (8 atoms, 54 k-points): 28 s on 16 vCPUs (AMD EPYC).", "Our DFT code, r²SCAN DFPT Γ-point phonons, permittivity and Born charges with their ground state (8 atoms, 128 k-points, 128-point k-mesh for the density and further k-points of its own for the field's response): 70 s on 16 vCPUs (AMD EPYC).", "pydefect, finite-size charge corrections, 18 runs: 2 to 3 s each on 4 vCPUs (AMD EPYC), summing to 40 s.", "Its runs, timed or not, include those on the perfect crystal, and any on an element, but not those behind its hull of competing phases."]}}